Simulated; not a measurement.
{"formula": "YScAgAu", "space_group": "P4mm", "property": "plasma frequency and Fermi velocity", "method": {"name": "r²SCAN", "program": "The DFT code and BoltzTraP2 26.3.1", "known_error": "In our tests on 28 metals, its plasma frequencies missed the measured ones by 13% in the median and were mostly too high, most of all in the magnets Fe and FeSn, at 1.7 and 2.6 times the measured."}, "notes": ["BoltzTraP2 interpolated the bands from 224 irreducible k-points. The sums over the Fermi surface are at 300 K, without spin–orbit coupling. The plasma frequency is Drude's, unscreened. All electrons are taken to have one mean free path λ, which isn't calculated. Correlations that make electrons heavier are left out."], "values": {"plasma_frequency_eV": 4.65, "rms_fermi_velocity_1e5_m_per_s": 5.33, "resistivity_times_mean_free_path_1e-16_ohm_m2": 12.8, "lowest_plasma_frequency_eV": 3.66, "highest_plasma_frequency_eV": 5.07, "resistivity_times_mean_free_path_along_best_axis_1e-16_ohm_m2": 11.2, "resistivity_times_mean_free_path_along_worst_axis_1e-16_ohm_m2": 17.9}, "structure": {"cell": {"a": 3.491, "c": 7.047}, "sites": [["Y", "1a", 0, 0, 0], ["Sc", "1a", 0, 0, 0.4896], ["Ag", "1b", 0.5, 0.5, 0.7182], ["Au", "1b", 0.5, 0.5, 0.2713]], "relaxed_in": "r²SCAN", "starting_structure": "a calculated one from the Alexandria database"}, "ground_state": {"method": "r²SCAN", "program": "dft", "energy_above_hull_meV_per_atom": 35, "magnetic_order": "none"}, "notes_on_the_results": {"notes": ["The plasma frequency is 5.07 eV in the ab plane and 3.66 along c, with a root mean square of 4.65. On their own k-mesh, these sums have 0.62 states per eV and atom at the Fermi level.", "The resistivity times λ is 11.2 × 10⁻¹⁶ Ω m² in the ab plane and 17.9 along c, with a harmonic mean of 12.8."]}, "run_times": {"this_property": ["r²SCAN single point with band energies, 3 runs (4 atoms, 512 k-points): from 17 s (bands at 105 k-points) to 20 s (bands at 224 k-points) on 4 vCPUs (AMD EPYC), summing to 54 s.", "BoltzTraP2, band interpolation and Boltzmann transport, 2 runs (4 atoms, 4 bands): 8 s (105 irreducible k-points) and 8 s (224 irreducible k-points) on 4 vCPUs (AMD EPYC).", "Together these used 4.7 vCPU-minutes."]}}